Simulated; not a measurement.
{"material": "amorphous HfSrO₃ on InGaP₂", "family": "amorphous insulators on silicon, germanium and other cubic channels", "design": {"channel": "InGaP2", "host": "Hf", "guest": "Sr", "share": 0.5, "nitrogen": 0}, "what": "one cell of amorphous HfSrO₃", "formula": "Hf20Sr20O60", "method": "Quenched from the melt with the learned potential PET-MAD, which also gave the vibrations, and relaxed with its cell in r²SCAN (our DFT code). The gap with vibrations is from one snapshot, so its difference from the gap at rest is noisy. A gap is at Γ. It passes over one filled level for every 20 anions, and up to as many empty ones that are spread over fewer than ten atoms. The optical permittivity is from r²SCAN in VASP.", "check_against_measurements": {"summary": "This method failed its check, against internal photoemission from one group on 12 channels and photoemission from seven groups on silicon. Between channels, a change in the insulator's conduction edge over the channel's valence edge was 0.68 eV off (root mean square), where 0.5 was allowed and predicting no change gives 0.70. A change of insulator was 0.69 eV off for electrons, against 0.64, and 0.87 for holes, against 0.92. Without silica, both were about twice as far off as predicting no change. Against internal photoemission, the conduction edges of insulators other than silica lay 0.5 eV too low on silicon, on average, and 0.5 eV too high on germanium. Barriers for holes were 0.7 eV too high on average, and Al₂O₃'s and HfO₂'s on silicon 0.9 to 2.3 eV too high. Nine of the alloy channels weren't compared, SiGe among them. The channel's gap, which the barrier for electrons subtracts, is unchecked, as are the density, the permittivity and the bonds.", "properties": {}}, "caveats": ["By our own rule, a cell is partly crystallised if its cations' strongest Bragg peak is over half a perfect crystal's. Glassy ones have 0.15 to 0.4 of it, and some lie between.", "The hybrid's gaps of these glasses can miss those of real films by about 2 eV either way. Silica's is 9.9 eV against a measured 8.9 (Afanas'ev and Stesmans, 2000)."], "quench_ps": 14.4, "partly_crystallised": false, "density_g_cm3": 6.622, "optical_permittivity_zz": 3.568, "gap_ev": {"r2scan": 3.911, "hse06": 4.907, "dielectric_dependent_pbe0": 5.919, "dielectric_dependent_pbe0_with_vibrations": 5.715}, "cations": {"Hf": {"anions_around": 5.7, "median_bond_angstrom": 2.078}, "Sr": {"anions_around": 6.2, "median_bond_angstrom": 2.537}}, "largest_force_left_ev_angstrom": 0.044, "structure_from_learned_potential": {"lattice_angstrom": [[11.599, 0.0, 0.0], [0.0, 11.599, 0.0], [0.0, 0.0, 11.599]], "sites_fractional": [["Sr", 0.4494, 0.7356, 0.6993], ["Sr", 0.9203, 0.4784, 0.757], ["O", 0.0602, 0.5883, 0.9044], ["Hf", 0.2765, 0.8841, 0.3614], ["Hf", 0.4843, 0.4228, 0.7551], ["O", 0.428, 0.7095, 0.9268], ["Sr", 0.8702, 0.3495, 0.2989], ["Hf", 0.7614, 0.7437, 0.6973], ["O", 0.3883, 0.3978, 0.9128], ["O", 0.0566, 0.4738, 0.3], ["Sr", 0.2656, 0.5795, 0.8872], ["O", 0.6031, 0.1974, 0.9065], ["Sr", 0.3901, 0.1681, 0.2753], ["Hf", 0.0966, 0.8911, 0.1347], ["O", 0.9867, 0.2092, 0.1983], ["O", 0.822, 0.3439, 0.8917], ["O", 0.9819, 0.7764, 0.0476], ["Sr", 0.2769, 0.6195, 0.2676], ["O", 0.1911, 0.8375, 0.9886], ["O", 0.5963, 0.4882, 0.8679], ["Hf", 0.1898, 0.6639, 0.5775], ["Hf", 0.761, 0.2105, 0.8135], ["Sr", 0.1619, 0.1904, 0.0912], ["O", 0.2195, 0.009, 0.2198], ["O", 0.7184, 0.3987, 0.433], ["O", 0.2386, 0.294, 0.4782], ["O", 0.5196, 0.2217, 0.4496], ["O", 0.7894, 0.4991, 0.1654], ["Hf", 0.9382, 0.2043, 0.6013], ["O", 0.2087, 0.7247, 0.7424], ["Sr", 0.3628, 0.103, 0.5575], ["O", 0.3687, 0.5288, 0.7003], ["Hf", 0.6456, 0.0794, 0.0454], ["O", 0.6305, 0.1317, 0.6771], ["Hf", 0.6622, 0.5926, 0.2274], ["Hf", 0.1211, 0.4217, 0.4498], ["Sr", 0.2607, 0.9359, 0.8176], ["Sr", 0.1984, 0.3147, 0.6962], ["O", 0.2478, 0.5142, 0.0878], ["Hf", 0.556, 0.012, 0.7832], ["O", 0.4171, 0.0453, 0.901], ["O", 0.0679, 0.7678, 0.5292], ["Sr", 0.7821, 0.83, 0.9876], ["Sr", 0.0729, 0.11, 0.3683], ["Hf", 0.8926, 0.0848, 0.125], ["Sr", 0.0197, 0.1037, 0.845], ["O", 0.2171, 0.1886, 0.8821], ["O", 0.8888, 0.7387, 0.8198], ["O", 0.1427, 0.7851, 0.2641], ["O", 0.5791, 0.4314, 0.6067], ["O", 0.81, 0.5943, 0.6176], ["O", 0.5191, 0.0601, 0.1539], ["O", 0.7037, 0.9216, 0.4397], ["O", 0.6156, 0.9477, 0.9361], ["O", 0.6463, 0.7114, 0.1024], ["O", 0.3888, 0.7933, 0.2566], ["O", 0.7519, 0.9751, 0.1383], ["Sr", 0.4192, 0.4254, 0.4545], ["Hf", 0.0464, 0.9329, 0.6001], ["O", 0.0599, 0.9069, 0.7742], ["O", 0.0964, 0.5041, 0.6053], ["Sr", 0.8958, 0.8154, 0.3864], ["O", 0.5521, 0.5756, 0.3658], ["O", 0.9935, 0.2939, 0.4642], ["O", 0.7404, 0.1985, 0.1574], ["O", 0.1788, 0.9687, 0.4831], ["Sr", 0.4198, 0.884, 0.0739], ["Sr", 0.0118, 0.5675, 0.1137], ["O", 0.5374, 0.5095, 0.1055], ["O", 0.6608, 0.715, 0.8418], ["O", 0.9641, 0.963, 0.237], ["O", 0.7688, 0.158, 0.4832], ["O", 0.3712, 0.3839, 0.2621], ["O", 0.0393, 0.036, 0.0371], ["O", 0.7594, 0.6532, 0.3617], ["O", 0.0043, 0.2908, 0.7318], ["O", 0.3185, 0.7626, 0.4974], ["O", 0.8679, 0.8547, 0.6076], ["Hf", 0.6876, 0.5597, 0.4997], ["Hf", 0.3822, 0.2126, 0.9027], ["O", 0.0938, 0.1061, 0.6424], ["O", 0.3648, 0.2435, 0.0755], ["O", 0.6682, 0.9036, 0.7002], ["O", 0.7896, 0.3037, 0.6622], ["Hf", 0.0485, 0.7572, 0.8811], ["O", 0.9362, 0.0277, 0.5032], ["Hf", 0.6572, 0.2762, 0.5422], ["Hf", 0.7645, 0.9986, 0.5801], ["Sr", 0.6905, 0.3686, 0.0356], ["Hf", 0.3846, 0.4179, 0.1002], ["O", 0.6134, 0.6951, 0.5854], ["O", 0.4282, 0.9476, 0.6918], ["O", 0.4099, 0.9894, 0.3943], ["O", 0.8548, 0.09, 0.7162], ["Hf", 0.5717, 0.6331, 0.9593], ["O", 0.4118, 0.2614, 0.7309], ["O", 0.2474, 0.5454, 0.4519], ["Sr", 0.5322, 0.7991, 0.4165], ["Sr", 0.6523, 0.0764, 0.3219], ["O", 0.8218, 0.1055, 0.9533]]}, "structure_after_r2scan": {"lattice_angstrom": [[11.86, -0.355, -0.138], [-0.355, 11.591, 0.071], [-0.138, 0.071, 11.473]], "sites_fractional": [["Sr", 0.4541, 0.723, 0.6994], ["Sr", 0.9265, 0.4757, 0.7513], ["O", 0.0582, 0.6015, 0.918], ["Hf", 0.276, 0.8828, 0.3607], ["Hf", 0.4886, 0.4109, 0.7566], ["O", 0.422, 0.6932, 0.9313], ["Sr", 0.8629, 0.3442, 0.301], ["Hf", 0.7571, 0.7427, 0.703], ["O", 0.4065, 0.3819, 0.9168], ["O", 0.0579, 0.479, 0.2865], ["Sr", 0.2565, 0.5637, 0.8753], ["O", 0.6242, 0.1897, 0.9077], ["Sr", 0.3828, 0.1594, 0.2679], ["Hf", 0.1018, 0.9107, 0.1394], ["O", 0.9895, 0.2192, 0.2076], ["O", 0.8369, 0.3441, 0.9032], ["O", 0.9719, 0.7944, 0.0536], ["Sr", 0.2565, 0.6179, 0.2436], ["O", 0.1825, 0.8527, 0.9886], ["O", 0.6003, 0.4903, 0.8677], ["Hf", 0.1879, 0.6678, 0.5653], ["Hf", 0.7764, 0.2091, 0.8205], ["Sr", 0.1319, 0.2698, 0.0681], ["O", 0.2244, 0.0086, 0.2331], ["O", 0.7242, 0.402, 0.4373], ["O", 0.228, 0.2982, 0.4609], ["O", 0.5249, 0.2195, 0.4512], ["O", 0.7869, 0.5002, 0.169], ["Hf", 0.9359, 0.2045, 0.6002], ["O", 0.2337, 0.7124, 0.727], ["Sr", 0.3891, 0.0916, 0.5606], ["O", 0.3758, 0.5099, 0.7006], ["Hf", 0.6559, 0.0818, 0.0542], ["O", 0.6295, 0.1336, 0.6783], ["Hf", 0.6622, 0.5871, 0.2298], ["Hf", 0.121, 0.4263, 0.4393], ["Sr", 0.2689, 0.9088, 0.802], ["Sr", 0.1971, 0.2986, 0.6795], ["O", 0.2481, 0.4804, 0.0758], ["Hf", 0.5615, 0.0108, 0.7899], ["O", 0.411, 0.0424, 0.8924], ["O", 0.0661, 0.7701, 0.5265], ["Sr", 0.775, 0.842, 0.9866], ["Sr", 0.0888, 0.1234, 0.3765], ["Hf", 0.9018, 0.0882, 0.1331], ["Sr", 0.0253, 0.0879, 0.843], ["O", 0.2059, 0.1992, 0.8737], ["O", 0.8802, 0.7456, 0.8308], ["O", 0.1404, 0.7857, 0.2575], ["O", 0.5821, 0.4245, 0.6075], ["O", 0.8049, 0.5951, 0.6297], ["O", 0.5218, 0.0709, 0.1497], ["O", 0.6927, 0.9223, 0.4422], ["O", 0.6046, 0.9459, 0.9496], ["O", 0.6501, 0.7085, 0.1055], ["O", 0.3783, 0.7918, 0.2517], ["O", 0.7547, 0.9778, 0.1531], ["Sr", 0.415, 0.4258, 0.4555], ["Hf", 0.0452, 0.9329, 0.5917], ["O", 0.0683, 0.8976, 0.7656], ["O", 0.0993, 0.505, 0.5963], ["Sr", 0.8738, 0.8349, 0.3777], ["O", 0.5558, 0.572, 0.3681], ["O", 0.9922, 0.2996, 0.4649], ["O", 0.7486, 0.2038, 0.1589], ["O", 0.1875, 0.971, 0.4894], ["Sr", 0.4188, 0.8888, 0.0701], ["Sr", 0.9771, 0.5895, 0.1289], ["O", 0.5427, 0.5022, 0.106], ["O", 0.6517, 0.719, 0.8449], ["O", 0.9741, 0.9696, 0.2414], ["O", 0.7699, 0.1606, 0.4886], ["O", 0.3829, 0.3731, 0.2629], ["O", 0.0476, 0.0604, 0.0471], ["O", 0.7633, 0.6522, 0.3633], ["O", 0.0075, 0.2881, 0.7366], ["O", 0.3199, 0.7671, 0.4954], ["O", 0.862, 0.8537, 0.6067], ["Hf", 0.6888, 0.5595, 0.5029], ["Hf", 0.365, 0.203, 0.9035], ["O", 0.0863, 0.1106, 0.633], ["O", 0.338, 0.2355, 0.0757], ["O", 0.6762, 0.9077, 0.7133], ["O", 0.7974, 0.3058, 0.6673], ["Hf", 0.0371, 0.7662, 0.8966], ["O", 0.9322, 0.0273, 0.4968], ["Hf", 0.6612, 0.2767, 0.5473], ["Hf", 0.7649, 0.9957, 0.5828], ["Sr", 0.6913, 0.3718, 0.0289], ["Hf", 0.3888, 0.4059, 0.0997], ["O", 0.6159, 0.6931, 0.5852], ["O", 0.4422, 0.9346, 0.6927], ["O", 0.4177, 0.9844, 0.3907], ["O", 0.8554, 0.0887, 0.718], ["Hf", 0.5672, 0.6295, 0.9628], ["O", 0.4056, 0.2502, 0.7301], ["O", 0.2495, 0.5515, 0.4392], ["Sr", 0.523, 0.791, 0.412], ["Sr", 0.6406, 0.0806, 0.3296], ["O", 0.8302, 0.0955, 0.9578]]}, "run_times": ["r²SCAN and HSE06 on the channel's crystal in our DFT code (8 atoms): 85 s on 16 vCPUs (Intel Xeon).", "melt, quench and vibrations of the glass with PET-MAD, 6 runs (100 atoms): 870 to 2,480 s each on 4 vCPUs (AMD EPYC, Intel Xeon).", "r²SCAN relaxation of the glass in our DFT code, 6 runs (100 atoms): 321 to 1,198 s each on 16 vCPUs (AMD EPYC, Intel Xeon).", "levels of the glass in our DFT code, once with HSE06 and twice with dielectric-dependent PBE0, 6 runs (100 atoms): 383 to 1,085 s each on 16 vCPUs (AMD EPYC, Intel Xeon).", "melt and quench of the insulator on the channel with PET-MAD, 10 runs (225 atoms): 670 to 1,785 s each on 16 vCPUs (AMD EPYC, Intel Xeon).", "r²SCAN relaxation of the stack in our DFT code, 10 runs (225 atoms): 335 to 938 s each on 16 vCPUs (AMD EPYC, Intel Xeon)."]}